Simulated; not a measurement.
{"formula": "C12H6N2S4", "space_group": "P2_1/c", "property": "spin–orbit splittings at the band edges", "method": {"name": "r²SCAN with spin–orbit coupling", "program": "dft", "known_error": "In our tests on 11 semiconductors with no atom heavier than tellurium, r²SCAN's split-off energies were typically 5% under the measured ones (in Carrier and Wei, arXiv:cond-mat/0403409), while its gaps are usually too narrow, and its spin splittings have had only one test against measurement (Sakano et al., arXiv:1205.3005)."}, "notes": ["The bands, and so the gap, were made self-consistent with spin–orbit coupling, with no atom moved.", "The crystal has an inversion, which with time reversal keeps every level twofold, so no band's spins are split.", "Coordinates of k are in the reciprocal axes of the conventional cell."], "caution": "The crystal's structure or ground state is in some doubt; see the notes after the results.", "values": {"r²SCAN_gap_without_the_coupling_eV": 1.87, "r²SCAN_gap_with_the_coupling_eV": 1.87, "valence_top_at": "Γ", "conduction_bottom_at": "near k = (0.29, 0, −0.62)", "valence_spin_splitting_meV": 0, "valence_spin_splitting_coefficient_α_eV_Å": 0, "conduction_spin_splitting_meV": 0, "conduction_spin_splitting_coefficient_α_eV_Å": 0}, "structure": {"cell": {"a": 5.974, "b": 8.31, "c": 13.195, "beta": 114.46}, "sites": [["C", "4e", 0.0654, 0.1335, 0.3272], ["C", "4e", 0.0935, 0.5142, 0.8838], ["C", "4e", 0.2334, 0.1528, 0.2823], ["C", "4e", 0.285, 0.6056, 0.8823], ["C", "4e", 0.367, 0.7393, 0.43], ["C", "4e", 0.4225, 0.0174, 0.026], ["H", "4e", 0.0243, 0.0544, 0.5772], ["H", "4e", 0.0738, 0.722, 0.1808], ["H", "4e", 0.2538, 0.2519, 0.234], ["N", "4e", 0.4522, 0.159, 0.0796], ["S", "4e", 0.2232, 0.6414, 0.5057], ["S", "4e", 0.4267, 0.5087, 0.8086]], "relaxed_in": "r²SCAN+rVV10", "starting_structure": "a measured one from the Crystallography Open Database"}, "ground_state": {"method": "r²SCAN+rVV10", "program": "dft", "energy_above_hull_meV_per_atom": 269, "magnetic_order": "none"}, "notes_on_the_results": {"notes": ["Without the coupling, neither edge is a threefold level that lies clear of the other bands, so no split-off energy is given.", "The remaining notes are on the crystal's structure and ground state.", "In our tests on crystals of molecules, so narrow a gap in r²SCAN+rVV10 was typically 25 to 40% narrower than HSE06's, which may itself be too narrow."]}, "run_times": {"this_property": ["r²SCAN single point (48 atoms, 16 k-points): 11 s on 4 vCPUs (AMD EPYC).", "r²SCAN single point (48 atoms, 72 k-points): 14 s on 16 vCPUs (AMD EPYC).", "r²SCAN single point with band energies, 2 runs (48 atoms, 16 k-points): 12 s (bands at 22 k-points) and 25 s (bands at 90 k-points) on 16 vCPUs (AMD EPYC).", "r²SCAN+SOC single point with band energies (48 atoms, 16 k-points, with a search for the band edges over many further k-points): 29 s on 16 vCPUs (AMD EPYC).", "Together these used 22 vCPU-minutes."]}}